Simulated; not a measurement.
{"formula": "HgGaCl4", "space_group": "P-1", "property": "effective masses", "method": {"name": "r²SCAN+rVV10 without spin–orbit coupling or phonons, as the bare bands' conductivity masses, averaged over each edge's carriers at 300 K", "program": "The DFT code and BoltzTraP2 26.3.1", "known_error": "We have no test on crystals of molecules, whose masses depend strongly on the functional, and whose real carriers often hop as small polarons."}, "notes": ["A carrier's mass is the harmonic mean over directions.", "The distance to the next band is the least at one k-point, among the states within 0.1 eV of the edge.", "A density-of-states mass gives the effective density of states at 300 K, and can lie under the conductivity mass where a band isn't parabolic.", "Coordinates of k are in the reciprocal axes of the conventional cell.", "The remaining notes are on the crystal's structure and ground state.", "In a crystal of molecules, the gap in r²SCAN+rVV10 was typically 35 to 45% narrower than by G₀W₀ in our tests."], "structure": {"cell": {"a": 6.346, "b": 6.369, "c": 9.275, "alpha": 83.33, "beta": 74.24, "gamma": 61.78}, "sites": [["Hg", "2i", 0.0647, 0.4887, 0.1208], ["Ga", "2i", 0.3845, 0.8518, 0.7513], ["Cl", "2i", 0.1081, 0.8305, 0.6689], ["Cl", "2i", 0.2497, 0.4693, 0.3335], ["Cl", "2i", 0.3275, 0.8337, 0.9942], ["Cl", "2i", 0.4188, 0.1719, 0.6748]], "relaxed_in": "r²SCAN+rVV10", "starting_structure": "a calculated one from the Materials Project"}, "values": {"electron_mass_mₑ": 2.7, "electron_masses_by_direction_mₑ": {"at 11° from c": 1.9, "at 10° from [1−10]": 2.8, "at 23° from [11−1]": 4.5}, "electron_density_of_states_mass_mₑ": 2.2, "effective_density_of_conduction_states_at_300_K_per_cm3": 8.1e+19, "conduction_bottom_at": "zone-boundary point k = (0, 0, 0.5)", "distance_to_the_next_conduction_band_eV": 1.42, "hole_mass_mₑ": 2.3, "hole_masses_by_direction_mₑ": {"at 22° from [10−1]": 1.2, "along [101]": 2.6, "at 2° from the normal to the ac plane": 9.3}, "hole_density_of_states_mass_mₑ": 4.1, "effective_density_of_valence_states_at_300_K_per_cm3": 2.1e+20, "valence_top_at": "near k = (0.41, 0.25, −0.18)", "distance_to_the_next_valence_band_eV": 0.69}, "ground_state": {"method": "r²SCAN+rVV10", "program": "dft", "energy_above_hull_meV_per_atom": 0, "magnetic_order": "none"}, "run_times": {"this_property": ["r²SCAN+rVV10 single point with band energies, 5 runs (12 atoms, 32 k-points): from 12 s (bands at 99 k-points) to 19 s (bands at 320 k-points) on 16 vCPUs (AMD EPYC), summing to 74 s.", "r²SCAN+rVV10 single point with band energies (12 atoms, 32 k-points, bands at 1 k-point): 11 s on 4 vCPUs (AMD EPYC).", "BoltzTraP2, band interpolation and Boltzmann transport (12 atoms, 2 bands, 613 irreducible k-points): 7 s on 4 vCPUs (AMD EPYC).", "Together these used 21 vCPU-minutes."]}}